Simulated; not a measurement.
{"formula": "La6BiSb2As3", "space_group": "C2/m", "property": "Mössbauer parameters", "of": {"nucleus": "121Sb"}, "method": {"name": "r²SCAN+rVV10", "program": "dft", "known_error": "In our tests its isomer shifts missed 16 measured ones by 0.5 mm/s on average, and its quadrupole couplings missed 83 measured ones of various elements, three of them Sb's, by 10% in the median."}, "notes": ["The parameters are for atoms at rest. Velocities are for the γ ray of 37.13 keV. The coupling is eQVzz, for the ground level's tabulated quadrupole moment Q of −543 mb (Stone, IAEA, INDC(NDS)-0833, 2021).", "The isomer shift is against InSb, from the density at the nucleus by a straight line that is fitted to the measured shifts of 16 sites. In our tests that line put InSb itself at +0.47 mm/s, and not at zero. How well it ranks similar crystals hasn't been tested.", "Spin–orbit coupling is left out, which can move the gradients at and beside Bi and Sb. In our tests it moved some heavy elements' by next to nothing, and Bi's in Bi₂Se₃ by over half."], "caution": "Some of these results are doubtful; see the notes after them.", "values": {"sites": {"Sb": {"isomer_shift_mm_per_s": 1.03, "quadrupole_coupling_mm_per_s": -0.09, "Vzz_1e21_V_per_m2": 0.194, "asymmetry": 0.36, "Vzz_axis": "at 48° to its shortest bond (to La)"}}}, "structure": {"cell": {"a": 19.654, "b": 4.49, "c": 9.029, "beta": 103.65}, "sites": [["La", "4i", 0.1638, 0, 0.5913], ["La", "4i", 0.1711, 0, 0.076], ["La", "4i", 0.4967, 0, 0.2613], ["Bi", "2a", 0, 0, 0], ["Sb", "4i", 0.3334, 0, 0.6666], ["As", "2c", 0, 0, 0.5], ["As", "4i", 0.3334, 0, 0.1669]], "relaxed_in": "r²SCAN+rVV10", "starting_structure": "a calculated one from the Alexandria database"}, "ground_state": {"method": "r²SCAN+rVV10", "program": "dft", "energy_above_hull_meV_per_atom": 19, "magnetic_order": "none"}, "notes_on_the_results": {"notes": ["At Sb, a coarser mesh of k-points changes the quadrupole coupling by 0.01 mm/s.", "By Löwdin's projections, Sb's valence shell holds 1.54 s and 3.90 p electrons, of which the p orbital along the axis of Vzz holds 1.30 electrons, and the two across it 1.30 each on average. These counts move charge from anions to cations, so they compare only between sites with like neighbours, and to about 0.03 electron. In our tests an imbalance of under 0.2 electron followed the gradient poorly. In a few test crystals an s electron was worth about −19 mm/s of shift, and a p electron +1.", "The remaining notes are on the crystal's structure and ground state.", "Spin–orbit coupling takes the ground state's density of states at the Fermi level from 0.07 to 0.10 per eV per atom."]}, "run_times": {"this_property": ["r²SCAN+rVV10 single point with electric field gradients, 2 runs (12 atoms): 21 s (270 k-points) and 30 s (525 k-points) on 16 vCPUs (AMD EPYC).", "r²SCAN+rVV10 single point (12 atoms, 270 k-points): 33 s on 16 vCPUs (AMD EPYC).", "Together these used 22 vCPU-minutes."]}}